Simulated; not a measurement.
{"formula": "C7H8N2O4S", "space_group": "P-1", "property": "spin–orbit splittings at the band edges", "method": {"name": "r²SCAN with spin–orbit coupling", "program": "dft", "known_error": "In our tests on 11 semiconductors with no atom heavier than tellurium, r²SCAN's split-off energies were typically 5% under the measured ones (in Carrier and Wei, arXiv:cond-mat/0403409), while its gaps are usually too narrow, and its spin splittings have had only one test against measurement (Sakano et al., arXiv:1205.3005)."}, "notes": ["The bands, and so the gap, were made self-consistent with spin–orbit coupling, with no atom moved.", "The crystal has an inversion, which with time reversal keeps every level twofold, so no band's spins are split.", "Coordinates of k are in the reciprocal axes of the conventional cell.", "The remaining notes are on the crystal's structure and ground state.", "In a crystal of molecules, the gap in r²SCAN+rVV10 was typically 35 to 45% narrower than by G₀W₀ in our tests."], "structure": {"cell": {"a": 6.658, "b": 8.046, "c": 8.564, "alpha": 99.74, "beta": 109.26, "gamma": 98.39}, "sites": [["C", "2i", -0.0032, 0.0406, 0.2186], ["C", "2i", 0.0681, 0.2162, 0.2347], ["C", "2i", 0.1049, 0.9681, 0.3495], ["C", "2i", 0.2427, 0.3136, 0.3798], ["C", "2i", 0.2789, 0.0611, 0.4939], ["C", "2i", 0.3471, 0.2361, 0.5072], ["C", "2i", 0.416, 0.6856, 0.8659], ["H", "2i", 0.058, 0.4236, 0.1224], ["H", "2i", 0.1353, 0.038, 0.893], ["H", "2i", 0.2914, 0.4512, 0.3922], ["H", "2i", 0.3568, -0.0004, 0.5935], ["H", "2i", 0.3448, 0.5532, 0.7926], ["H", "2i", 0.3946, 0.7782, 0.7858], ["H", "2i", 0.4122, 0.2991, 0.058], ["H", "2i", 0.4801, 0.3118, 0.6202], ["O", "2i", 0.1225, 0.2986, 0.7942], ["O", "2i", 0.1358, 0.7174, 0.4443], ["O", "2i", 0.2903, 0.6033, 0.1093], ["O", "2i", 0.3639, 0.9109, 0.0975], ["N", "2i", 0.0229, 0.6995, 0.8937], ["N", "2i", 0.0345, 0.7833, 0.3324], ["S", "2i", 0.2833, 0.7321, 0.0097]], "relaxed_in": "r²SCAN+rVV10", "starting_structure": "a measured one from the Crystallography Open Database"}, "values": {"r²SCAN_gap_without_the_coupling_eV": 2.28, "r²SCAN_gap_with_the_coupling_eV": 2.28, "valence_top_at": "near k = (0.31, −0.58, 0.12)", "conduction_bottom_at": "zone-boundary point k = (0.5, 0, −0.5)", "valence_spin_splitting_meV": 0, "valence_spin_splitting_coefficient_α_eV_Å": 0, "conduction_spin_splitting_meV": 0, "conduction_spin_splitting_coefficient_α_eV_Å": 0}, "ground_state": {"method": "r²SCAN+rVV10", "program": "dft", "energy_above_hull_meV_per_atom": 376, "magnetic_order": "none"}, "notes_on_the_results": {"notes": ["Without the coupling, neither edge is a threefold level that lies clear of the other bands, so no split-off energy is given.", "The remaining notes are on the crystal's structure and ground state.", "Its volume ends 8% smaller than in the measured structure from which it began. The calculation leaves out thermal and zero-point expansion."]}, "run_times": {"this_property": ["r²SCAN single point, 2 runs (44 atoms): 7 s (36 k-points) and 14 s (96 k-points) on 16 vCPUs (AMD EPYC).", "r²SCAN single point with band energies, 2 runs (44 atoms, 36 k-points): 12 s (bands at 52 k-points) and 23 s (bands at 118 k-points) on 16 vCPUs (AMD EPYC).", "r²SCAN+SOC single point with band energies (44 atoms, 36 k-points, with a search for the band edges over many further k-points): 23 s on 16 vCPUs (AMD EPYC).", "Together these used 21 vCPU-minutes."]}}